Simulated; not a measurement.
{"formula": "Ca3Zn2", "space_group": "P4_2/mnm", "property": "orbital make-up of the electronic states", "method": {"name": "r²SCAN, with Löwdin's projections of the states", "program": "our DFT code", "known_error": "In our tests on 61 crystals, our DFT code and VASP agreed within 0.05 eV on a centre and 1 point on a share nine times in ten, but another choice of orbitals often changes a share by 10 to 60% of itself, and typically moves a centre by 0.1 eV, or by 0.3 for an early metal's d and 0.7 for a metal's p."}, "notes": ["Our DFT code projects the states on free atoms' orbitals, made orthogonal by Löwdin's method, and our own script averages over energy, so counts and shares are approximate.", "A shell's centre is the mean energy of the middle 80% of its filled states, over all its element's atoms, and its marks are the means around their 10% and 90% points. Its count includes its share of the bonds, so a formally empty shell has one too.", "In our tests against measurement (in arXiv:1505.05245 and arXiv:2007.11150), r²SCAN put the d states of Zn and Cd 1.6 to 3.2 eV too high.", "Energies are from the Fermi level, and states are counted down to −17 eV. A shell may have gaps between its marks, so its centre is a mean and needn't be a level. Weight in a distant band can pull a mark far out, and the centre too.", "Densities of states are of both spins, and are converged to about 5%, except beside narrow peaks and in dips. Those at the Fermi level are averaged over about 0.1 eV, so beside a steep edge they take in its tail.", "The empty d shell of Ca is projected on for the shares, and not for the counts.", "The d shell of Ca is wide enough to take in part of the neighbours' states, so its weight at the Fermi level can be too high."], "caution": "Some of these results are doubtful; see the notes after them.", "values": {"filled_shells": {"Zn 3d": {"electrons_per_atom": 10.0, "centre_eV": -7.19, "lower_mark_eV": -7.4, "upper_mark_eV": -7.0}}, "states_at_the_fermi_level_per_eV_per_atom": 0.52, "mean_states_per_eV_per_atom_in_ranges_from_the_fermi_level": {"−1.5 to 0 eV": 0.55, "−0.3 to 0 eV": 0.54, "0 to 0.3 eV": 0.83, "0 to 1.5 eV": 0.92}, "shares_at_the_fermi_level_percent": {"Ca 3d": 57, "the rest": 42}, "states_at_the_fermi_level_per_eV_per_atom_of_its_element": {"Ca 3d": 0.49, "Zn 3d": 0.004}}, "structure": {"cell": {"a": 8.527, "c": 7.63}, "sites": [["Ca", "4d", 0, 0.5, 0.25], ["Ca", "4f", 0.1473, 0.1473, 0], ["Ca", "4g", 0.2958, 0.7042, 0], ["Zn", "8j", 0.3863, 0.3863, 0.1792]], "relaxed_in": "r²SCAN", "starting_structure": "a guess, made by putting other elements into another crystal's structure, and relaxing or resizing it with learned potentials"}, "ground_state": {"method": "r²SCAN", "program": "our DFT code", "energy_above_hull_meV_per_atom": 8, "magnetic_order": "none"}, "notes_on_the_results": {"notes": ["Within 1.5 eV of the Fermi level the density of states, per eV and atom and averaged over about 0.1 eV, is highest (1.20) at the upper end of that range. Within 1.5 eV of the Fermi level it is lowest (0.30) at −1.40 eV.", "The rest of the states lies in shells that aren't named, such as most elements' outer s, or in no orbital, as between the atoms. At the Fermi level it is so large that the named shells are a poor description. Most metals' empty p shells aren't projected on, so their neighbours' counts and shares take in part of that weight."]}, "run_times": {"this_property": ["Our DFT code, r²SCAN single point with density of states, 2 runs (20 atoms, 80 k-points, 576-point k-mesh for the density of states): 36 to 76 s each on 16 vCPUs.", "Of these, the runs added for the analysis of the shells (methods run: r²SCAN) used 20 vCPU-minutes.", "Of these, the runs added for the analysis of the Fermi level (methods run: r²SCAN) used 9.6 vCPU-minutes.", "A calculation may also rest on runs that weren't added for it."]}}